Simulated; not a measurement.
{"material": "amorphous Ta₀.₈Y₀.₂O₂.₃ on GaN", "family": "amorphous insulators on GaN and silicon carbide", "design": {"channel": "GaN", "host": "Ta", "guest": "Y", "share": 0.2, "nitrogen": 0}, "what": "one cell of amorphous Ta₀.₈Y₀.₂O₂.₃", "formula": "Ta24Y6O69", "method": "Quenched from the melt with the learned potential PET-MAD, which also gave the vibrations, and relaxed with its cell in r²SCAN (our DFT code). The gap with vibrations is from one snapshot, so its difference from the gap at rest is noisy. A gap is at Γ. It passes over one filled level for every 20 anions, and up to as many empty ones that are spread over fewer than ten atoms. The optical permittivity is from r²SCAN in VASP.", "check_against_measurements": {"summary": "Barriers for holes were compared with 18 photoemission values from three groups, mostly of simple oxides on GaN. A change of insulator within one group's values was 0.63 eV off, against 1.03 eV for predicting no change, but among the metal oxides alone it was hardly better than predicting no change. Barriers for electrons failed the same check (1.6 eV off, no better than no change), and oxynitrides, the interface's own dipole and the other properties are unchecked.", "properties": {"barrier for holes": {"bar": "missed, with an error in a change of 0.63 eV, where 0.5 was allowed and predicting no change gives 1.03", "least_change_taken_as_resolved": "0.65 eV"}}, "failed": {"barrier for electrons": "an error in a change of 1.63 eV, against a bar of 0.50 and 1.60 for predicting no change"}}, "known_limit": "Against 12 measured cases on GaN and SiC, ten of this method's conduction edges were within about 0.8 eV, as often high as low. MgO's was about 3 eV too low, and that of an oxide of Al and Ti 1.5 eV too high. So a change in the barrier for electrons between insulators was no better than predicting none.", "caveats": ["By our own rule, a cell is partly crystallised if its cations' strongest Bragg peak is over half a perfect crystal's. Glassy ones have 0.15 to 0.4 of it, and some lie between.", "The hybrid's gaps of these glasses can miss those of real films by about 2 eV either way. Silica's is 9.9 eV against a measured 8.9 (Afanas'ev and Stesmans, 2000), and MgO's barriers on GaN are 2.3 eV for holes and 0.1 for electrons, against a measured 1.2 and 2.8 (Supardan and colleagues, 2019)."], "quench_ps": 13.8, "partly_crystallised": false, "density_g_cm3": 6.629, "optical_permittivity_zz": 3.789, "gap_ev": {"r2scan": 4.024, "hse06": 5.085, "dielectric_dependent_pbe0": 5.981, "dielectric_dependent_pbe0_with_vibrations": 5.933}, "cations": {"Ta": {"anions_around": 5.5, "median_bond_angstrom": 1.949}, "Y": {"anions_around": 7.0, "median_bond_angstrom": 2.334}}, "largest_force_left_ev_angstrom": 0.024, "structure_from_learned_potential": {"lattice_angstrom": [[11.462, 0.0, 0.0], [0.0, 11.462, 0.0], [0.0, 0.0, 11.462]], "sites_fractional": [["O", 0.0184, 0.5891, 0.0585], ["Y", 0.4515, 0.3492, 0.9016], ["O", 0.9315, 0.458, 0.5934], ["O", 0.7915, 0.6115, 0.0214], ["Ta", 0.2253, 0.323, 0.3587], ["O", 0.8743, 0.9536, 0.7483], ["O", 0.0851, 0.3721, 0.4439], ["Ta", 0.9232, 0.2791, 0.6011], ["O", 0.1497, 0.584, 0.606], ["O", 0.5145, 0.5141, 0.3406], ["Ta", 0.607, 0.7175, 0.5911], ["O", 0.3994, 0.0024, 0.744], ["O", 0.2941, 0.4273, 0.7795], ["O", 0.3153, 0.439, 0.4546], ["O", 0.4908, 0.1547, 0.8802], ["Ta", 0.9786, 0.832, 0.7886], ["Ta", 0.4013, 0.648, 0.0698], ["Ta", 0.7972, 0.0422, 0.1025], ["O", 0.8623, 0.9032, 0.0474], ["Ta", 0.038, 0.5302, 0.4985], ["O", 0.3005, 0.3863, 0.2296], ["O", 0.0688, 0.664, 0.8307], ["O", 0.236, 0.3018, 0.9946], ["Ta", 0.9121, 0.8034, 0.3799], ["O", 0.5948, 0.2486, 0.3355], ["O", 0.8145, 0.1303, 0.2445], ["O", 0.6452, 0.987, 0.1446], ["O", 0.1649, 0.8162, 0.1592], ["O", 0.556, 0.9456, 0.9233], ["O", 0.2874, 0.7209, 0.7437], ["O", 0.9323, 0.648, 0.445], ["O", 0.0676, 0.2846, 0.6958], ["Ta", 0.2422, 0.0413, 0.8197], ["O", 0.4001, 0.8017, 0.1641], ["O", 0.5239, 0.79, 0.7162], ["O", 0.2734, 0.5905, 0.9532], ["O", 0.4447, 0.7273, 0.9339], ["O", 0.3059, 0.9299, 0.9299], ["O", 0.0131, 0.3271, 0.0605], ["O", 0.305, 0.1918, 0.4046], ["Ta", 0.3877, 0.0393, 0.4343], ["Ta", 0.0312, 0.9178, 0.0907], ["Ta", 0.7931, 0.9944, 0.6072], ["O", 0.1081, 0.5689, 0.3262], ["O", 0.972, 0.0854, 0.0845], ["O", 0.6746, 0.4282, 0.1549], ["Y", 0.5864, 0.8194, 0.2694], ["O", 0.2979, 0.1986, 0.7657], ["Ta", 0.9302, 0.5906, 0.9205], ["Y", 0.1974, 0.8003, 0.5839], ["O", 0.8929, 0.9179, 0.4879], ["O", 0.7056, 0.8517, 0.5867], ["O", 0.8586, 0.4693, 0.847], ["O", 0.865, 0.7301, 0.8438], ["O", 0.8018, 0.2857, 0.6973], ["O", 0.126, 0.1456, 0.8928], ["O", 0.5218, 0.2512, 0.0683], ["Ta", 0.1718, 0.3096, 0.8195], ["Ta", 0.1898, 0.7035, 0.2963], ["O", 0.4823, 0.5803, 0.6007], ["O", 0.141, 0.2327, 0.2325], ["O", 0.8361, 0.2986, 0.4503], ["Ta", 0.3032, 0.9404, 0.1503], ["O", 0.7651, 0.7872, 0.3181], ["O", 0.5466, 0.3051, 0.7264], ["O", 0.2758, 0.6118, 0.1752], ["O", 0.7231, 0.1303, 0.9902], ["Ta", 0.518, 0.1445, 0.7067], ["O", 0.609, 0.4698, 0.8996], ["O", 0.1014, 0.7951, 0.4011], ["O", 0.9674, 0.8817, 0.2418], ["O", 0.7101, 0.6042, 0.6321], ["O", 0.2832, 0.9824, 0.3001], ["O", 0.4681, 0.1301, 0.5529], ["Y", 0.1601, 0.4746, 0.0776], ["O", 0.1698, 0.026, 0.0915], ["Ta", 0.6513, 0.5392, 0.0479], ["O", 0.319, 0.9338, 0.5284], ["Y", 0.7082, 0.4447, 0.7358], ["O", 0.5683, 0.6661, 0.1267], ["O", 0.9152, 0.1166, 0.5847], ["O", 0.4565, 0.4899, 0.0593], ["O", 0.1537, 0.9536, 0.723], ["O", 0.4193, 0.0468, 0.1091], ["Ta", 0.5546, 0.0967, 0.0233], ["Ta", 0.738, 0.1938, 0.3742], ["Y", 0.4991, 0.3669, 0.2224], ["Ta", 0.1054, 0.2032, 0.0757], ["O", 0.5436, 0.7217, 0.4375], ["Ta", 0.4483, 0.8636, 0.8405], ["O", 0.3078, 0.6943, 0.4129], ["O", 0.6607, 0.0707, 0.6978], ["O", 0.5092, 0.9681, 0.36], ["O", 0.0595, 0.8748, 0.9347], ["O", 0.0988, 0.453, 0.8725], ["Ta", 0.212, 0.5871, 0.7963], ["O", 0.0201, 0.7857, 0.6429], ["Ta", 0.4185, 0.5679, 0.4535], ["O", 0.711, 0.0745, 0.4751]]}, "structure_after_r2scan": {"lattice_angstrom": [[11.602, -0.107, -0.156], [-0.107, 11.297, -0.019], [-0.156, -0.019, 11.433]], "sites_fractional": [["O", 0.0225, 0.5958, 0.059], ["Y", 0.4566, 0.348, 0.8962], ["O", 0.9398, 0.4646, 0.5963], ["O", 0.7926, 0.6132, 0.0223], ["Ta", 0.2229, 0.3259, 0.3584], ["O", 0.8817, 0.9572, 0.7435], ["O", 0.0833, 0.3703, 0.4494], ["Ta", 0.9267, 0.2831, 0.5979], ["O", 0.1573, 0.589, 0.6107], ["O", 0.5101, 0.5059, 0.3469], ["Ta", 0.6091, 0.7156, 0.5946], ["O", 0.391, 0.9995, 0.7434], ["O", 0.2945, 0.4334, 0.7883], ["O", 0.3083, 0.4434, 0.4592], ["O", 0.4891, 0.1518, 0.8769], ["Ta", 0.983, 0.8335, 0.7819], ["Ta", 0.4042, 0.6482, 0.0718], ["Ta", 0.7945, 0.0352, 0.1022], ["O", 0.8595, 0.8939, 0.0527], ["Ta", 0.0438, 0.5311, 0.4984], ["O", 0.303, 0.3842, 0.2323], ["O", 0.0706, 0.6683, 0.8302], ["O", 0.2286, 0.3035, 0.0008], ["Ta", 0.9129, 0.8004, 0.3792], ["O", 0.5951, 0.2446, 0.3311], ["O", 0.8152, 0.1291, 0.2424], ["O", 0.6427, 0.9833, 0.146], ["O", 0.1642, 0.8135, 0.1563], ["O", 0.5393, 0.9415, 0.9255], ["O", 0.293, 0.7342, 0.756], ["O", 0.9344, 0.6398, 0.4343], ["O", 0.0676, 0.2855, 0.6993], ["Ta", 0.2405, 0.0406, 0.8217], ["O", 0.4021, 0.8062, 0.1575], ["O", 0.5279, 0.7953, 0.7157], ["O", 0.2712, 0.5998, 0.9598], ["O", 0.4539, 0.7186, 0.9326], ["O", 0.3006, 0.9312, 0.9353], ["O", 0.0062, 0.3273, 0.041], ["O", 0.3011, 0.1921, 0.3998], ["Ta", 0.3851, 0.0384, 0.4317], ["Ta", 0.0285, 0.9158, 0.0922], ["Ta", 0.7957, 0.9965, 0.6034], ["O", 0.1146, 0.5615, 0.3218], ["O", 0.9663, 0.0829, 0.0811], ["O", 0.6744, 0.4319, 0.1598], ["Y", 0.5874, 0.8222, 0.2724], ["O", 0.2949, 0.2027, 0.7725], ["Ta", 0.9286, 0.5968, 0.9229], ["Y", 0.1952, 0.8009, 0.585], ["O", 0.8927, 0.9154, 0.4883], ["O", 0.7095, 0.8498, 0.5862], ["O", 0.8637, 0.4696, 0.8491], ["O", 0.8672, 0.7333, 0.8392], ["O", 0.8079, 0.2857, 0.6933], ["O", 0.125, 0.1425, 0.8929], ["O", 0.5265, 0.2515, 0.0627], ["Ta", 0.1717, 0.3097, 0.8253], ["Ta", 0.1912, 0.703, 0.2947], ["O", 0.4795, 0.5826, 0.6048], ["O", 0.1254, 0.2489, 0.2297], ["O", 0.8343, 0.3049, 0.4477], ["Ta", 0.3024, 0.9424, 0.1416], ["O", 0.7664, 0.7873, 0.3161], ["O", 0.5526, 0.3009, 0.7256], ["O", 0.2829, 0.6115, 0.1798], ["O", 0.7197, 0.1211, 0.987], ["Ta", 0.5221, 0.1372, 0.7068], ["O", 0.6139, 0.4673, 0.9021], ["O", 0.1044, 0.7892, 0.4026], ["O", 0.9714, 0.8826, 0.2463], ["O", 0.7093, 0.6008, 0.6374], ["O", 0.2854, 0.9786, 0.2946], ["O", 0.4649, 0.1315, 0.554], ["Y", 0.1601, 0.4771, 0.0811], ["O", 0.1641, 0.0293, 0.0977], ["Ta", 0.6517, 0.5424, 0.0515], ["O", 0.315, 0.9344, 0.5263], ["Y", 0.7109, 0.4395, 0.7395], ["O", 0.5703, 0.6676, 0.1335], ["O", 0.9185, 0.1189, 0.5771], ["O", 0.4595, 0.4888, 0.0573], ["O", 0.1481, 0.9481, 0.726], ["O", 0.4191, 0.0528, 0.1117], ["Ta", 0.5533, 0.0915, 0.0214], ["Ta", 0.739, 0.1949, 0.3694], ["Y", 0.4984, 0.3631, 0.2198], ["Ta", 0.0953, 0.2051, 0.073], ["O", 0.5463, 0.719, 0.4393], ["Ta", 0.4364, 0.8516, 0.8333], ["O", 0.311, 0.6972, 0.4117], ["O", 0.6626, 0.0664, 0.6949], ["O", 0.5073, 0.9672, 0.3659], ["O", 0.0553, 0.8774, 0.936], ["O", 0.1048, 0.4593, 0.8722], ["Ta", 0.2116, 0.5908, 0.8], ["O", 0.0173, 0.7816, 0.6359], ["Ta", 0.4182, 0.5693, 0.4544], ["O", 0.7127, 0.0735, 0.4704]]}, "run_times": ["r²SCAN and HSE06 on the channel's crystal in our DFT code (4 atoms): 11 s on 16 vCPUs (Intel Xeon).", "melt, quench and vibrations of the glass with PET-MAD, 6 runs (99 atoms): 1,159 to 2,492 s each on 4 vCPUs (AMD EPYC, Intel Xeon).", "r²SCAN relaxation of the glass in our DFT code, 6 runs (99 atoms): 208 to 518 s each on 16 vCPUs (AMD EPYC, Intel Xeon).", "levels of the glass in our DFT code, once with HSE06 and twice with dielectric-dependent PBE0, 6 runs (99 atoms): 199 to 825 s each on 16 vCPUs (AMD EPYC, Intel Xeon).", "melt and quench of the insulator on the channel with PET-MAD, 10 runs (276 atoms): 1,174 to 1,927 s each on 16 vCPUs (AMD EPYC).", "r²SCAN relaxation of the stack in our DFT code, 10 runs (366 atoms): 521 to 1,142 s each on 16 vCPUs (Intel Xeon)."]}